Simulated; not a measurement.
{"material": "TiN(001) on Ta-ended TaN(10−12) (tungsten carbide structure)", "family": "metal films on conducting carbides and nitrides", "design": {"metal": "TiN(001)", "substrate": "theta-TaN(10-12):Ta"}, "interface": "TiN(001) on Ta-ended TaN(10−12) (tungsten carbide structure)", "metal_structure": "rock salt", "model": "A clean film on a clean face, at 0 K. It is strained to a common cell with at least six of its atoms to a layer, and never to a smaller one or a multiple of that, even where the two lattices match, so it usually meets the face at many different sites. The work of adhesion is the work to part them, or twice the metal's surface energy if that is less. The contact angle follows from it by the Young–Dupré equation.", "method": "r²SCAN+rVV10 with PAW at 450 eV, in the DFT code. The learned potential PET-MAD searched for the face's reconstruction and the film's placing, and DFT relaxed the lowest that it found, with the ceramic's lower half held and the film's outer layers rigid. There is no dipole correction. Each material's crystal and surface energy, and an insulator's band edges, were calculated once beforehand, and aren't among this design's timed runs.", "check_against_measurements": {"summary": "The work of adhesion was compared with published wetting, mostly read at second hand (Samsonov 1980, Xiao 1996, Nicholas 1998, Frage 2002, and others). Nearly all is of liquid drops, whose works were divided by 0.78, the median ratio of the liquids' measured tensions to the calculated surface energies. Only six pairs on these crystals were scored, too few for a verdict. Changes between Ag, Cu, Co and Ni on TiN were 0.89 J/m² off, against 1.68 for predicting none. The one change of substrate was 2.7 J/m² off, against a single doubtful angle for Co on ZrN, so the least change is supported only for a change of metal. On TiN and TiC, Ag, Cu, Co and Sn came out 0.5 to 1.2 J/m² too high. Pairs that reacted in the laboratory or were disputed were left out, though some are allowed here, such as Co on TiC. The angle was not scored, and the height is unchecked. Those six are all on the rock salt structure. Two that were found later, Cu on Mo₂C and Ag on Ti₂SnC, were missed by 0.1 and 0.2 J/m². The second was calculated to wet fully, so its value is just twice silver's surface energy. The other structures are unchecked, as are films of Sb, Bi and compounds.", "properties": {"work of adhesion": {"bar": "missed, with an error in a change of 1.30 J/m² where at most 0.45 was allowed, on 4 independent changes where 8 were needed", "least_change_taken_as_resolved": "1.5 J/m²"}}}, "warnings": ["This face's ending names its highest atoms, or an ionic crystal's highest cation, which needn't make up its whole outer plane.", "The film is perfectly ordered, and none of its elements is let gather at a face. Its contact angle is only formal."], "caution": "Some of these results are doubtful; see the notes after them.", "work_of_adhesion_J_per_m2": 2.43, "work_to_part_J_per_m2": 2.43, "work_to_part_before_sides_relax_J_per_m2": 3.33, "work_to_part_by_PET_MAD_J_per_m2": 1.97, "given_back_as_sides_relax_J_per_m2": {"film": 0.66, "ceramic": 0.24}, "contact_angle_degrees": 69, "metal_surface_energy_J_per_m2": 1.78, "ceramic_surface_energy_mean_of_both_faces_J_per_m2": 3.75, "first_layer_above_highest_ceramic_atom_angstrom": 2.16, "first_layer_to_nearest_ceramic_atom": {"N–N": {"least_angstrom": 2.99, "mean_angstrom": 3.6, "film_atoms": 10, "film_atoms_near_the_least": 3, "near_means_within_angstrom": 0.35}, "N–Ta": {"least_angstrom": 2.17, "mean_angstrom": 2.85, "film_atoms": 10, "film_atoms_near_the_least": 4, "near_means_within_angstrom": 0.35}, "Ti–N": {"least_angstrom": 3.33, "mean_angstrom": 3.68, "film_atoms": 10, "film_atoms_near_the_least": 6, "near_means_within_angstrom": 0.35}, "Ti–Ta": {"least_angstrom": 2.63, "mean_angstrom": 2.96, "film_atoms": 10, "film_atoms_near_the_least": 6, "near_means_within_angstrom": 0.35}}, "in_the_top_angstrom_of_a_cell_of_the_bare_face": "1 Ta and 1 N", "area_angstrom2": 85.5, "film_principal_strains": [-0.0193, -0.0235], "angle_as_laid_between_film_shortest_in_plane_bond_and_face_shortest_repeat_degrees": 8.1, "k_mesh": [4, 2, 1], "crystals": ["TaN is indexed in P-6m2, with a = 2.930 Å, c = 2.880 Å, as DFT relaxed it. It started from the Crystallography Open Database's entry 1538016, which PET-MAD relaxed first."], "structure_relaxed_by_PET_MAD": {"cell_angstrom": [[-3.9, 5.237, 0.0], [-10.473, -7.855, 0.0], [0.0, 0.0, 27.911]], "elements": ["N", "N", "N", "N", "N", "Ta", "Ta", "Ta", "Ta", "Ta", "N", "N", "N", "N", "N", "Ta", "Ta", "Ta", "Ta", "Ta", "N", "N", "N", "N", "N", "Ta", "Ta", "Ta", "Ta", "Ta", "N", "N", "N", "N", "N", "Ta", "Ta", "Ta", "Ta", "Ta", "N", "N", "N", "N", "N", "Ta", "Ta", "Ta", "Ta", "Ta", "N", "N", "N", "N", "N", "Ta", "Ta", "Ta", "Ta", "Ta", "N", "N", "N", "N", "N", "Ta", "Ta", "Ta", "Ta", "Ta", "Ti", "Ti", "Ti", "Ti", "Ti", "Ti", "Ti", "Ti", "Ti", "Ti", "N", "N", "N", "N", "N", "N", "N", "N", "N", "N", "Ti", "Ti", "Ti", "Ti", "Ti", "Ti", "Ti", "Ti", "Ti", "Ti", "N", "N", "N", "N", "N", "N", "N", "N", "N", "N", "Ti", "Ti", "Ti", "Ti", "Ti", "Ti", "Ti", "Ti", "Ti", "Ti", "N", "N", "N", "N", "N", "N", "N", "N", "N", "N", "Ti", "Ti", "Ti", "Ti", "Ti", "Ti", "Ti", "Ti", "Ti", "Ti", "N", "N", "N", "N", "N", "N", "N", "N", "N", "N"], "positions_angstrom": [[-10.306, -6.3, 5.5], [-8.992, -3.681, 5.5], [-7.677, -1.063, 5.5], [-5.048, 4.174, 5.5], [-6.362, 1.555, 5.5], [-10.51, -4.558, 6.269], [-9.195, -1.94, 6.269], [-7.881, 0.678, 6.269], [-1.351, 0.678, 6.269], [-2.666, -1.94, 6.269], [-11.066, -1.0, 6.782], [-5.852, -3.619, 6.782], [-4.537, -1.0, 6.782], [-12.381, -3.619, 6.782], [-3.222, 1.618, 6.782], [-12.985, -1.676, 7.394], [-7.77, -4.294, 7.394], [-6.456, -1.676, 7.394], [-3.826, 3.561, 7.394], [-5.141, 0.942, 7.394], [-9.772, -3.289, 8.01], [-8.457, -0.671, 8.01], [-7.142, 1.947, 8.01], [-11.086, -5.908, 8.01], [-1.928, -0.671, 8.01], [-11.711, -3.955, 8.775], [-10.396, -1.337, 8.775], [-9.082, 1.282, 8.775], [-2.552, 1.282, 8.775], [-3.867, -1.337, 8.775], [-8.435, -5.6, 9.154], [-7.12, -2.982, 9.154], [-5.805, -0.364, 9.154], [-13.649, -2.982, 9.154], [-4.491, 2.255, 9.154], [-9.07, -3.64, 10.028], [-7.759, -1.022, 10.013], [-6.43, 1.592, 9.998], [-10.373, -6.267, 10.022], [-5.109, 4.208, 10.01], [-11.003, -2.677, 10.474], [-9.708, -0.04, 10.468], [-4.494, -2.66, 10.442], [-12.299, -5.306, 10.464], [-3.136, -0.066, 10.465], [-12.95, -3.344, 11.267], [-11.656, -0.711, 11.283], [-6.465, -3.306, 11.308], [-3.772, 1.89, 11.234], [-5.112, -0.706, 11.242], [-8.408, -2.324, 11.697], [-7.072, 0.29, 11.659], [-5.732, 2.884, 11.654], [-9.706, -4.968, 11.711], [-0.516, 0.25, 11.713], [-10.377, -3.013, 12.604], [-9.05, -0.335, 12.544], [-7.716, 2.257, 12.488], [-11.64, -5.654, 12.584], [-2.464, -0.412, 12.575], [-12.251, -2.059, 12.828], [-7.06, -4.633, 12.892], [-5.759, -2.006, 12.846], [-3.072, 3.139, 12.82], [-4.334, 0.537, 12.826], [-14.069, -2.835, 13.807], [-8.868, -5.287, 13.809], [-7.789, -2.452, 13.836], [-5.009, 2.407, 13.64], [-6.269, -0.056, 13.668], [-10.378, 1.98, 16.173], [-10.007, -0.889, 15.86], [-9.537, -3.697, 16.028], [-12.861, -1.434, 16.163], [-12.319, -4.292, 16.064], [-15.813, -1.828, 15.872], [-15.248, -4.672, 16.139], [-14.685, -7.708, 16.097], [-18.073, -5.309, 15.357], [-7.224, -0.369, 16.095], [-8.776, 0.876, 16.027], [-8.264, -2.082, 15.913], [-11.699, 0.276, 15.869], [-11.182, -2.567, 16.018], [-10.656, -5.416, 15.997], [-14.066, -3.058, 15.946], [-13.579, -5.934, 15.96], [-16.99, -3.62, 16.038], [-16.329, -6.537, 15.367], [-5.39, -1.525, 15.929], [-5.405, -1.518, 18.135], [-8.796, 0.859, 18.167], [-8.305, -2.038, 18.104], [-11.683, 0.305, 18.11], [-11.166, -2.554, 18.176], [-10.67, -5.437, 18.164], [-14.073, -3.072, 18.132], [-13.556, -5.966, 18.129], [-16.952, -3.619, 18.164], [-16.445, -6.47, 18.292], [-10.509, 2.02, 18.177], [-9.986, -0.86, 18.078], [-9.472, -3.742, 18.144], [-12.876, -1.382, 18.203], [-12.368, -4.259, 18.129], [-15.758, -1.896, 18.11], [-15.255, -4.786, 18.177], [-14.74, -7.656, 18.132], [-18.103, -5.312, 18.181], [-7.11, -0.331, 18.151], [-10.511, 2.023, 20.299], [-9.998, -0.857, 20.299], [-9.486, -3.737, 20.299], [-12.873, -1.381, 20.299], [-12.36, -4.261, 20.299], [-15.748, -1.904, 20.299], [-15.235, -4.784, 20.299], [-14.722, -7.664, 20.299], [-18.11, -5.308, 20.299], [-7.124, -0.333, 20.299], [-8.817, 0.845, 20.299], [-8.305, -2.035, 20.299], [-11.692, 0.321, 20.299], [-11.179, -2.559, 20.299], [-10.667, -5.439, 20.299], [-14.054, -3.082, 20.299], [-13.541, -5.963, 20.299], [-16.928, -3.606, 20.299], [-16.416, -6.486, 20.299], [-5.43, -1.512, 20.299], [-5.43, -1.512, 22.411], [-8.817, 0.845, 22.411], [-8.305, -2.035, 22.411], [-11.692, 0.321, 22.411], [-11.179, -2.559, 22.411], [-10.667, -5.439, 22.411], [-14.054, -3.082, 22.411], [-13.541, -5.963, 22.411], [-16.928, -3.606, 22.411], [-16.416, -6.486, 22.411], [-10.511, 2.023, 22.411], [-9.998, -0.857, 22.411], [-9.486, -3.737, 22.411], [-12.873, -1.381, 22.411], [-12.36, -4.261, 22.411], [-15.748, -1.904, 22.411], [-15.235, -4.784, 22.411], [-14.722, -7.664, 22.411], [-18.11, -5.308, 22.411], [-7.124, -0.333, 22.411]]}, "structure_relaxed_by_DFT": {"cell_angstrom": [[-3.9, 5.237, 0.0], [-10.473, -7.855, 0.0], [0.0, 0.0, 27.911]], "elements": ["N", "N", "N", "N", "N", "Ta", "Ta", "Ta", "Ta", "Ta", "N", "N", "N", "N", "N", "Ta", "Ta", "Ta", "Ta", "Ta", "N", "N", "N", "N", "N", "Ta", "Ta", "Ta", "Ta", "Ta", "N", "N", "N", "N", "N", "Ta", "Ta", "Ta", "Ta", "Ta", "N", "N", "N", "N", "N", "Ta", "Ta", "Ta", "Ta", "Ta", "N", "N", "N", "N", "N", "Ta", "Ta", "Ta", "Ta", "Ta", "N", "N", "N", "N", "N", "Ta", "Ta", "Ta", "Ta", "Ta", "Ti", "Ti", "Ti", "Ti", "Ti", "Ti", "Ti", "Ti", "Ti", "Ti", "N", "N", "N", "N", "N", "N", "N", "N", "N", "N", "Ti", "Ti", "Ti", "Ti", "Ti", "Ti", "Ti", "Ti", "Ti", "Ti", "N", "N", "N", "N", "N", "N", "N", "N", "N", "N", "Ti", "Ti", "Ti", "Ti", "Ti", "Ti", "Ti", "Ti", "Ti", "Ti", "N", "N", "N", "N", "N", "N", "N", "N", "N", "N", "Ti", "Ti", "Ti", "Ti", "Ti", "Ti", "Ti", "Ti", "Ti", "Ti", "N", "N", "N", "N", "N", "N", "N", "N", "N", "N"], "positions_angstrom": [[-10.306, -6.3, 5.5], [-8.992, -3.681, 5.5], [-7.677, -1.063, 5.5], [-5.048, 4.174, 5.5], [-6.362, 1.555, 5.5], [-10.51, -4.558, 6.269], [-9.195, -1.94, 6.269], [-7.881, 0.678, 6.269], [-1.351, 0.678, 6.269], [-2.666, -1.94, 6.269], [-11.066, -1.0, 6.782], [-5.852, -3.619, 6.782], [-4.537, -1.0, 6.782], [-12.381, -3.619, 6.782], [-3.222, 1.618, 6.782], [-12.985, -1.676, 7.394], [-7.77, -4.294, 7.394], [-6.456, -1.676, 7.394], [-3.826, 3.561, 7.394], [-5.141, 0.942, 7.394], [-9.772, -3.289, 8.01], [-8.457, -0.671, 8.01], [-7.142, 1.947, 8.01], [-11.086, -5.908, 8.01], [-1.928, -0.671, 8.01], [-11.711, -3.955, 8.775], [-10.396, -1.337, 8.775], [-9.082, 1.282, 8.775], [-2.552, 1.282, 8.775], [-3.867, -1.337, 8.775], [-8.435, -5.6, 9.154], [-7.12, -2.982, 9.154], [-5.805, -0.364, 9.154], [-13.649, -2.982, 9.154], [-4.491, 2.255, 9.154], [-9.071, -3.641, 10.018], [-7.759, -1.021, 10.0], [-6.432, 1.599, 9.992], [-10.37, -6.264, 10.014], [-5.107, 4.211, 10.003], [-11.001, -2.67, 10.464], [-9.705, -0.037, 10.448], [-4.502, -2.654, 10.429], [-12.297, -5.295, 10.462], [-3.136, -0.059, 10.458], [-12.946, -3.334, 11.245], [-11.653, -0.706, 11.245], [-6.461, -3.304, 11.277], [-3.768, 1.905, 11.222], [-5.114, -0.704, 11.222], [-8.413, -2.32, 11.688], [-7.073, 0.301, 11.638], [-5.737, 2.894, 11.654], [-9.69, -4.964, 11.715], [-0.508, 0.257, 11.715], [-10.367, -3.005, 12.603], [-9.056, -0.322, 12.541], [-7.733, 2.27, 12.511], [-11.632, -5.644, 12.588], [-2.465, -0.394, 12.571], [-12.247, -2.047, 12.826], [-7.063, -4.628, 12.86], [-5.797, -1.974, 12.833], [-3.082, 3.151, 12.837], [-4.363, 0.555, 12.814], [-14.08, -2.831, 13.782], [-8.815, -5.341, 13.774], [-7.763, -2.404, 13.811], [-5.032, 2.411, 13.624], [-6.313, -0.016, 13.622], [-10.372, 1.897, 16.146], [-9.989, -0.963, 15.934], [-9.497, -3.767, 16.038], [-12.844, -1.495, 16.154], [-12.286, -4.344, 16.076], [-15.794, -1.891, 15.954], [-15.198, -4.739, 16.142], [-14.674, -7.759, 16.108], [-18.051, -5.388, 15.485], [-7.172, -0.434, 16.094], [-8.754, 0.788, 16.08], [-8.221, -2.138, 15.921], [-11.697, 0.207, 15.849], [-11.154, -2.627, 16.074], [-10.648, -5.486, 16.086], [-14.042, -3.121, 15.935], [-13.533, -5.998, 15.998], [-16.953, -3.676, 16.08], [-16.3, -6.6, 15.325], [-5.353, -1.609, 16.0], [-5.37, -1.584, 18.128], [-8.768, 0.788, 18.189], [-8.272, -2.093, 18.093], [-11.667, 0.247, 18.1], [-11.134, -2.62, 18.199], [-10.642, -5.494, 18.173], [-14.043, -3.132, 18.144], [-13.527, -6.024, 18.149], [-16.918, -3.689, 18.165], [-16.418, -6.533, 18.296], [-10.482, 1.961, 18.173], [-9.96, -0.92, 18.115], [-9.446, -3.798, 18.157], [-12.849, -1.441, 18.194], [-12.341, -4.314, 18.16], [-15.737, -1.964, 18.149], [-15.218, -4.852, 18.189], [-14.712, -7.714, 18.142], [-18.078, -5.375, 18.2], [-7.072, -0.398, 18.171], [-10.485, 1.966, 20.317], [-9.972, -0.915, 20.317], [-9.46, -3.795, 20.317], [-12.847, -1.438, 20.317], [-12.334, -4.318, 20.317], [-15.722, -1.962, 20.317], [-15.209, -4.842, 20.317], [-14.696, -7.722, 20.317], [-18.084, -5.366, 20.317], [-7.098, -0.391, 20.317], [-8.791, 0.787, 20.317], [-8.279, -2.093, 20.317], [-11.666, 0.264, 20.317], [-11.153, -2.616, 20.317], [-10.641, -5.497, 20.317], [-14.028, -3.14, 20.317], [-13.515, -6.02, 20.317], [-16.902, -3.664, 20.317], [-16.39, -6.544, 20.317], [-5.404, -1.569, 20.317], [-5.404, -1.569, 22.43], [-8.791, 0.787, 22.43], [-8.279, -2.093, 22.43], [-11.666, 0.264, 22.43], [-11.153, -2.616, 22.43], [-10.641, -5.497, 22.43], [-14.028, -3.14, 22.43], [-13.515, -6.02, 22.43], [-16.902, -3.664, 22.43], [-16.39, -6.544, 22.43], [-10.485, 1.966, 22.43], [-9.972, -0.915, 22.43], [-9.46, -3.795, 22.43], [-12.847, -1.438, 22.43], [-12.334, -4.318, 22.43], [-15.722, -1.962, 22.43], [-15.209, -4.842, 22.43], [-14.696, -7.722, 22.43], [-18.084, -5.366, 22.43], [-7.098, -0.391, 22.43]]}, "notes_on_the_results": {"warnings": ["The first layer has been pulled out of shape. For 1 of its 10 N, the nearest atom of the film's other layers is 2.97 Å away, against 2.11 Å as it was laid. Parting the film just behind that layer wasn't calculated."]}, "run_times": ["search of a film's placings with PET-MAD (150 atoms): 150 s on 16 vCPUs (AMD EPYC).", "r²SCAN+rVV10 relaxation of a slab, 5 runs (70 to 150 atoms): 61 to 327 s each on 16 vCPUs (AMD EPYC, Intel Xeon)."]}